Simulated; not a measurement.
{"formula": "La2Co2O7", "space_group": "I-4", "property": "band gap", "method": {"name": "HSE06, without phonons or spin–orbit coupling", "program": "dft", "known_error": "In our tests on 44 magnetic insulators of 3d metals, HSE06 missed the measured gap, mostly an edge of absorption, by 0.7 eV on average, and was usually too wide."}, "notes": ["Whether the gap is direct is judged in the zone of the magnetic cell, which is twice as large as the crystal's primitive cell and folds its bands.", "HSE06 can hold up moments and open a false gap in a compound that is really a metal, as many with one d electron or a mixed valence are.", "The remaining notes are on the crystal's structure and ground state.", "r²SCAN+U can choose the wrong magnetic order, or give one to a crystal that really has none.", "With a U, an order of the d orbitals can distort a crystal far more than it really does."], "structure": {"cell": {"a": 7.33, "c": 10.46}, "sites": [["La", "8g", 0.0158, 0.2491, 0.1258], ["Co", "8g", 0.0017, 0.2529, 0.6289], ["O", "2a", 0, 0, 0], ["O", "2c", 0, 0.5, 0.25], ["O", "4e", 0, 0, 0.2951], ["O", "4f", 0, 0.5, 0.5504], ["O", "8g", 0.1835, 0.2081, 0.5191], ["O", "8g", 0.1946, 0.7032, 0.7285]], "relaxed_in": "r²SCAN+U (U = 2.3 eV on Co)", "starting_structure": "a guess, made by putting other elements into a known structure and scaling its cell"}, "values": {"band_gap_eV": 0.67, "gap_type": "indirect", "least_direct_gap_eV": 0.75, "sizes_of_the_largest_moments_within_atomic_spheres_μB": {"Co": 2.44, "O": 0.15}}, "ground_state": {"method": "r²SCAN+U", "program": "dft", "energy_above_hull_meV_per_atom": 188, "band_gap_eV": 0.2, "magnetic_order": "antiferromagnetic"}, "notes_on_the_results": {"notes": ["The remaining notes are on the crystal's structure and ground state.", "The crystal's relaxation began in space group Fd-3m with 22 atoms in the primitive cell, and didn't keep that symmetry.", "Against the structure on which the magnetic orders were first compared, the lowest one's relaxation shifts atoms by up to 0.12 Å."]}, "run_times": {"this_property": ["HSE06 single point with band energies, 3 runs (44 atoms, 16 k-points, spin-polarised): from 83 s (bands at 4 k-points) to 2.5 min (bands at 6 k-points) on 32 vCPUs (AMD EPYC), summing to 5.7 min.", "PBEsol+U single point, 2 runs (44 atoms, 4 k-points, spin-polarised): 16 to 25 s each on 4 vCPUs (AMD EPYC).", "PBEsol+U search for the lowest filling of the orbitals (44 atoms, 4 k-points, spin-polarised, light settings): 4.2 min on 4 vCPUs (AMD EPYC).", "Together these used 3.4 vCPU-hours."]}}